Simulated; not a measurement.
{"formula": "V2CSb", "space_group": "P6_3/mmc", "property": "orbital make-up of the electronic states", "method": {"name": "r²SCAN, with Löwdin's projections of the states", "program": "our DFT code", "known_error": "In our tests on 61 crystals, our DFT code and VASP agreed within 0.05 eV on a centre and 1 point on a share nine times in ten, but another choice of orbitals often changes a share by 10 to 60% of itself, and typically moves a centre by 0.1 eV, or by 0.3 for an early metal's d and 0.7 for a metal's p."}, "notes": ["Our DFT code projects the states on free atoms' orbitals, made orthogonal by Löwdin's method, and our own script averages over energy, so counts and shares are approximate.", "A shell's centre is the mean energy of the middle 80% of its filled states, over all its element's atoms, and its marks are the means around their 10% and 90% points. Its count includes its share of the bonds, so a formally empty shell has one too.", "Energies are from the Fermi level, and states are counted down to −17 eV. A shell may have gaps between its marks, so its centre is a mean and needn't be a level. Weight in a distant band can pull a mark far out, and the centre too.", "Densities of states are of both spins, and are converged to about 5%, except beside narrow peaks and in dips. Those at the Fermi level are averaged over about 0.1 eV, so beside a steep edge they take in its tail.", "The rest of the states lies in shells that aren't named, such as most elements' outer s, or in no orbital, as between the atoms. Most metals' empty p shells aren't projected on, so their neighbours' counts and shares take in part of that weight.", "These states are calculated without spin–orbit coupling, which would split Sb 5p.", "The remaining notes are on the crystal's structure and ground state.", "r²SCAN can give a metal moments that are too large, or that the real one lacks, and can choose the wrong order."], "values": {"filled_shells": {"V 3d": {"electrons_per_atom": 3.9, "centre_eV": -2.57, "lower_mark_eV": -6.4, "upper_mark_eV": -0.4}, "C 2p": {"electrons_per_atom": 3.4, "centre_eV": -4.4, "lower_mark_eV": -5.9, "upper_mark_eV": -2.9}, "Sb 5s": {"electrons_per_atom": 1.6, "centre_eV": -10.19, "lower_mark_eV": -12.9, "upper_mark_eV": -5.0}, "Sb 5p": {"electrons_per_atom": 3.5, "centre_eV": -4.22, "lower_mark_eV": null, "upper_mark_eV": -1.3}}, "states_at_the_fermi_level_per_eV_per_atom": 0.43, "mean_states_per_eV_per_atom_in_ranges_from_the_fermi_level": {"−1.5 to 0 eV": 0.59, "−0.3 to 0 eV": 0.6, "0 to 0.3 eV": 0.6, "0 to 1.5 eV": 0.91}, "shares_at_the_fermi_level_percent": {"V 3d": 80, "Sb 5p": 13, "C 2p": 3, "Sb 5s": 1, "the rest": 3}, "states_at_the_fermi_level_per_eV_per_atom_of_its_element": {"V 3d": 0.69, "C 2p": 0.051, "Sb 5s": 0.018, "Sb 5p": 0.22}}, "structure": {"cell": {"a": 3.166, "c": 12.564}, "sites": [["V", "4f", "1/3", "2/3", 0.5775], ["C", "2a", 0, 0, 0], ["Sb", "2c", "1/3", "2/3", 0.25]], "relaxed_in": "r²SCAN", "starting_structure": "a calculated one from the Open Quantum Materials Database"}, "ground_state": {"method": "r²SCAN", "program": "our DFT code", "energy_above_hull_meV_per_atom": 124, "magnetic_order": "antiferromagnetic"}, "notes_on_the_results": {"notes": ["Part of Sb 5p lies far down, among the s bands, which pull its lower mark down to −8.5 eV, so that isn't given as a value.", "Within 1.5 eV of the Fermi level the density of states, per eV and atom and averaged over about 0.1 eV, is highest (1.26) at +0.45 eV. Within 1.5 eV of the Fermi level it is lowest (0.39) at −1.45 eV."]}, "run_times": {"this_property": ["Our DFT code, r²SCAN single point with density of states (8 atoms, 507 k-points, 3,456-point k-mesh for the density of states, spin-polarised): 45 s on 16 vCPUs (Intel Xeon)."]}}